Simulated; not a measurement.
{"formula": "TaON", "space_group": "P2_1/c", "property": "point defect", "of": {"defect": "C on O's site"}, "method": {"name": "r²SCAN supercell at one k-point, searched from several starting structures in PBEsol, relaxed in VASP, given its energies by single points in our DFT code, corrected for its size, and set against HSE06's band edges, with VASP's changes of energy in a larger supercell of 192 atoms", "program": "VASP 6.6.1 for the supercells' structures, with our DFT code for their energies, our DFT code for the band edges and the permittivity, and pydefect 0.10.1 for the correction", "known_error": "Twenty-four acceptors' levels were 0.26 eV from measured ones on average, and mostly too deep; formation energies were 0.5 eV off for Schottky and Frenkel pairs, nearly all in halides, and a like calculation of neutral oxygen vacancies was 0.8 eV off; those tests had no larger supercell, with which 21 acceptors' error fell from 0.22 to 0.16 eV. All those tests but the oxygen vacancies' had VASP's energies for the supercells, and not our DFT code's. The cells weren't relaxed again in our DFT code, which would usually change the energies only slightly."}, "notes": ["Charges from +4 to −2 were calculated, in a supercell of 96 atoms whose images lie 10.4 Å apart. There, at one mean-value k-point, away from Γ, VASP relaxed 53 defect structures with PBEsol, and then, with r²SCAN, the best at each charge that the defect held. A relaxation stops, often at its first step in the second functional, once it is predicted to gain under 4 meV more in the first or 8 meV in the second, and that gain is counted. One that runs out of steps may have up to 50 meV left. The size correction (after Kumagai and Oba) uses a static permittivity of 19 to 33 by axis.", "No charge more positive than +4 was calculated, though it may reach one, so a level may be missing, and the formation energy too high. Only the nearest neighbours are listed, so longer bonds may be left out. In such a compound of Ta, HSE06's gap may be too wide as well as too narrow, and the levels' depths err with it. The edges' error also passes into the formation energies of charged states, and of those with a shallow or localised carrier.", "The remaining notes are on the crystal's structure and ground state.", "The gap in r²SCAN is typically 20 to 30% too narrow, by our tests."], "caution": "The crystal's structure or ground state is in some doubt; see the notes after the results.", "structure": {"cell": {"a": 4.972, "b": 5.035, "c": 5.186, "beta": 99.64}, "sites": [["Ta", "4e", 0.207, 0.0453, 0.2839], ["O", "4e", 0.4378, 0.1742, 0.653], ["N", "4e", 0.0557, 0.744, 0.5211]], "relaxed_in": "r²SCAN", "starting_structure": "a measured one from the Crystallography Open Database"}, "values": {"host_band_gap_eV": 3.12, "stable_charges": [4, 2, -2], "further_charges_may_be_stable": true, "transition_levels": [{"charges": "+4/+2", "above_valence_band_eV": 1.22, "below_conduction_band_eV": 1.9}, {"charges": "+2/-2", "above_valence_band_eV": 2.07, "below_conduction_band_eV": 1.05}], "formation_energy_with_fermi_level_at_valence_band_top_eV": {"+4": -2.36, "+3": -0.85, "+2": 0.08, "+1": 2.46, "0": 4.32, "-1": 6.33, "-2": 8.36}, "formation_energy_with_fermi_level_in_mid_gap_eV": 3.21, "growth_for_these_energies": {"favours_the_defect": "most", "chemical_potentials_from_elements_at_0_K_eV": {"C": 0.0, "O": -3.82}, "in_equilibrium_with": ["elemental C", "solid TaN from the Materials Project"]}}, "ground_state": {"method": "r²SCAN", "program": "our DFT code", "energy_above_hull_meV_per_atom": 0, "magnetic_order": "none"}, "notes_on_the_results": {"notes": ["Aligned by the mean electrostatic potential, HSE06's valence-band top lies 0.54 eV below r²SCAN's, and its conduction-band bottom 0.26 eV above r²SCAN's, whose gap is 2.33 eV with the supercell's settings. These values leave out spin–orbit coupling, which hardly changes the ground state's gap. Unless it is said below, a deep level stays put while those edges move, so its depth changes by that edge's shift.", "The formation energies and levels are from single points in our DFT code with r²SCAN, at the same k-point, on the structures that VASP relaxed: the perfect cell's and the defect's at charges of +4, +3, +2, +1, 0, −1 and −2. The elements' energies are our DFT code's too, as the chemical potentials are. The structures, the spins, the orbitals that decide which states count, the changes in the larger supercell and the relaxation that follows a capture are VASP's. So are r²SCAN's own gap and band edges above.", "With r²SCAN, VASP also relaxed the states that are stable or nearly so in a larger supercell, of 192 atoms whose images lie 13.1 Å apart, and corrected them likewise. That changed their energies by +0.18 eV at +4, +0.18 eV at +3, +0.04 eV at +2, +0.06 eV at +1, +0.07 eV at 0, 0.00 eV at −1 and +0.04 eV at −2. The results include those changes, while the structures, the relaxation that follows a capture and any other state's energy are the first cell's. Counting from the valence-band top, the first cell alone gave (+4/+2) at 1.29 eV; (+2/−2) at 2.07 eV.", "The level (+4/+2) takes more than one electron at once (negative U), and there the charge +3 lies 0.28 eV higher. The level (+2/−2) takes more than one electron at once (negative U), and there the charge +1 lies 0.31 eV higher, 0 lies 0.10 eV higher and −1 lies 0.04 eV higher.", "At a charge of −2, it has 3 Ta at 1.95 to 2.09 Å, where O had 3 Ta at 2.01 to 2.16 Å. At a charge of +2, it has 2 N at 1.48 to 1.54 Å and 1 Ta at 2.07 Å, where O had 3 Ta at 2.01 to 2.16 Å (of which 2 Ta are now 2.24 to 3.01 Å away), and lies 1.3 Å off the site. At a charge of +4, it has 1 O at 1.41 Å, 2 N at 1.47 Å and 1 Ta at 2.10 Å, where O had 3 Ta at 2.01 to 2.16 Å (of which 2 Ta are now 2.87 to 3.53 Å away), and lies 1.6 Å off the site, and one O atom has moved 0.7 Å towards the defect's site.", "At a charge of 0 it or the atoms near it can rearrange, but the best such structure that was found misses being stable by 0.10 eV where it comes nearest: it has 1 N at 1.48 Å and 3 Ta at 2.19 to 2.22 Å, where O had 3 Ta at 2.01 to 2.16 Å, and lies 0.8 Å off the site, and one N atom has moved 0.8 Å towards the defect's site.", "At a charge of +4 the defect can capture an electron from the conduction-band bottom, which frees 1.62 eV. Its luminescence isn't settled, since with the atoms held the charge of +3 didn't stay on the defect, so these numbers are only for information. The atoms then rearrange, by 12.3 amu^½ Å in mass-weighted distance, and give 1.21 eV to phonons, so the emission peaks at 0.40 eV. Of that relaxation, 0.13 eV is the correction for the cell's size, mostly for the ions' polarisation beyond it. The motion and its forces are only those within the cell. An atom moves by 1.5 Å or more, so that distance is too long if a like site lies nearer. By the forces that set off that motion, the phonons' mean energy is 10 meV, and so the Huang–Rhys factor is 122. That makes the band 0.26 eV wide at half its height in the cold, and 0.59 eV at 300 K. The two states' parabolas cross 0.03 eV up, which is the classical barrier to capture without light. Any error in HSE06's gap passes into these energies. This capture is at the level (+4/+3), 1.51 eV above the valence-band top and 1.62 eV below the conduction-band bottom. That isn't among the levels above, since the state at a charge of +3 misses being stable by 0.28 eV where it comes nearest. In that state, with one unpaired electron and 49% of the atoms' spin on one C, one Ta and one N, it has 2 N at 1.41 to 1.50 Å and 1 Ta at 2.11 Å, where O had 3 Ta at 2.01 to 2.16 Å (of which 2 Ta are now 2.30 to 2.98 Å away), and lies 1.2 Å off the site.", "N₂ and O₂ are taken as no richer than at 1000 K and 1 bar, and all else is at 0 K. With the Fermi level less than 0.59 eV above the valence-band top its energy is below zero, so it would form until it had pushed the Fermi level back.", "The remaining notes are on the crystal's structure and ground state.", "Only estimates put some other structures of this formula higher, so one may still be lower. They rest partly on a stored DFT result in ABINIT's r²SCAN, shifted by a fit to the scale of our DFT code's r²SCAN, and partly on a structure that a learned potential relaxed, and DFT didn't."]}, "run_times": {"this_property": ["Our DFT code, r²SCAN single point, 9 runs: from 8 s (12 atoms, 80 k-points) to 2.2 min (96 atoms, 1 k-point, spin-polarised, charged cell) on 4 vCPUs, summing to 11 min.", "Our DFT code, HSE06 single point with band energies (12 atoms, 80 k-points, bands at 5 k-points): 49 s on 16 vCPUs (AMD EPYC).", "Our DFT code, r²SCAN single point with band energies (12 atoms, 160 k-points, bands at 4 k-points): 14 s on 4 vCPUs (AMD EPYC).", "Our DFT code, r²SCAN DFPT Γ-point phonons, permittivity and Born charges with their ground state (12 atoms, 120 k-points, further k-points of its own for the field's response): 18 s on 16 vCPUs (AMD EPYC).", "pydefect, finite-size charge corrections, 53 runs: 2 to 3 s each on 4 vCPUs, summing to 2.4 min.", "Its runs, timed or not, include those on the perfect crystal, and any on an element, but not those behind its hull of competing phases."]}}